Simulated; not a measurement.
{"formula": "ScPtSi2", "space_group": "Cmcm", "property": "relaxed structure and formation energy", "method": {"name": "r²SCAN", "program": "dft", "known_error": "On alloys and other crystals with few anions or none in our tests, it missed measured formation enthalpies by 0.05 eV per atom and volumes by 1.5% on average. Its competing phases and elements may have used any of our builds. Put on one zero, their energies agreed within 0.13 meV per atom in nine of ten, but about one magnetic run in fifty ended in another state."}, "notes": ["A learned potential took the relaxation's first steps, and DFT finished it. No distortion of lower symmetry was looked for, except any that an order of spins or orbitals brings, so the crystal may be unstable against one.", "The values with spin–orbit coupling rest on a further run, with no atom moved. All the others leave it out.", "The hull is built from a list of measured and predicted phases of these elements, in the same method. Most of those were relaxed by a learned potential and then loosely by DFT, which in a few left the potential's cell as it was.", "In our tests the cohesive energies of 22 transition metals missed by 0.4 eV per atom on average, and a compound carries its elements' errors in proportion.", "The states at the Fermi level are averaged over about 0.1 eV.", "A label such as Si1 counts that element's sites, in the structure's order.", "The formation energy is relative to hcp Sc (ferromagnetic in r²SCAN, unlike the real metal; the moments lower that metal by about 40 meV per Sc atom), fcc Pt and diamond Si."], "values": {"formation_energy_eV_per_atom": -0.904, "energy_above_hull_meV_per_atom": 50, "cohesive_energy_eV_per_atom": 5.67, "band_gap_eV": 0.0, "states_at_fermi_level_per_eV_per_atom": 0.35, "unenhanced_sommerfeld_coefficient_mJ_per_K2_per_mol_of_atoms": 0.83, "density_g_per_cm3": 7.42, "volume_Å3_per_atom": 16.58, "magnetic_order": "none", "formation_energy_with_spin_orbit_eV_per_atom": -0.901, "band_gap_with_spin_orbit_eV": 0.0, "states_at_fermi_level_with_spin_orbit_per_eV_per_atom": 0.34, "dimensions_of_bonding": 3, "is_polar": false, "nearest_neighbours_Å": {"Pt–Si": 2.34, "Si–Si": 2.34, "Sc–Si": 2.88}, "neighbours": {"Sc": "10 Si (6 at 2.88 to 2.94 and 4 at 3.45 to 3.48 Å) and 4 Pt at 3.07 Å", "Pt": "5 Si (1 at 2.34, 2 at 2.42 and 2 at 2.43 Å) and 4 Sc at 3.07 Å", "Si1": "2 Si at 2.34 Å, 1 Pt at 2.34 Å and 6 Sc (4 at 2.88 and 2 at 2.94 Å)", "Si2": "4 Pt (2 at 2.42 and 2 at 2.43 Å), 4 Si at 2.73 Å and 4 Sc (2 at 3.45 and 2 at 3.48 Å)"}, "shortest_distances_of_other_pairs_Å": {"Sc–Sc": 3.71, "Pt–Pt": 3.83}, "lowest_mixture_of_other_formulas": [{"formula": "ScPtSi", "space_group": "Pnma", "share_of_atoms": 0.75, "formation_energy_eV_per_atom": -1.272, "structure_is_from": "the Materials Project"}, {"formula": "Si", "share_of_atoms": 0.25}], "energy_above_that_mixture_meV_per_atom": 50}, "structure": {"cell": {"a": 3.827, "b": 17.853, "c": 3.883}, "sites": [["Sc", "4c", 0, 0.0887, 0.25], ["Pt", "4c", 0, 0.3324, 0.25], ["Si", "4c", 0, 0.4635, 0.25], ["Si", "4c", 0, 0.7494, 0.25]], "relaxed_in": "r²SCAN", "before_relaxation": {"source": "a calculated one from the Alexandria database", "space_group": "Cmcm", "cell": {"a": 3.807, "b": 17.989, "c": 3.918}, "sites": [["Sc", "4c", 0, 0.0878, 0.25], ["Pt", "4c", 0, 0.3331, 0.25], ["Si", "4c", 0, 0.4641, 0.25], ["Si", "4c", 0, 0.7482, 0.25]]}}, "notes_on_the_results": {"notes": ["Another structure of this formula, one from Alexandria in space group Pnma, lies 1 meV per atom above the crystal, which counts as a tie, and its volume is about 2% larger.", "No lower state came from starting with parallel or opposed spins."]}, "run_times": {"relaxation_and_ground_state": ["The learned potential PET-MAD, first guess at the structure, which DFT may not use (8 atoms): 10 s on 4 vCPUs (AMD EPYC).", "r²SCAN single point, 8 runs (8 atoms): from 9 s (270 k-points, light settings) to 20 s (720 k-points) on 4 vCPUs (AMD EPYC), summing to 1.9 min.", "r²SCAN single point, 4 runs (16 atoms, 120 k-points, spin-polarised, light settings): 7 to 15 s each on 16 vCPUs (AMD EPYC), summing to 43 s.", "r²SCAN relaxation (8 atoms, 320 k-points, 5 steps): 8 s on 16 vCPUs (AMD EPYC).", "r²SCAN single point with band energies (8 atoms, 360 k-points, bands at 292 k-points): 9 s on 16 vCPUs (AMD EPYC).", "r²SCAN single point with density of states (8 atoms, 216 k-points, 1,728-point k-mesh for the density of states): 10 s on 16 vCPUs (AMD EPYC).", "r²SCAN+SOC single point with density of states (8 atoms, 216 k-points, 1,728-point k-mesh for the density of states): 24 s on 16 vCPUs (AMD EPYC).", "Together these used 33 vCPU-minutes."]}}